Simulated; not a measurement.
{"formula": "CsNiUS3", "space_group": "Cmcm", "property": "Bader charges", "method": {"name": "r²SCAN+rVV10, with Bader's analysis of the density", "program": "our DFT code", "known_error": "In our tests on over 100 crystals, our DFT code's and VASP's mean charges of an element differed by 0.01 e in the median, and by about 0.3 e at most, in perchlorates, where our DFT code's match a calculation with all the electrons."}, "notes": ["A Bader charge is not an oxidation state: in a salt it's usually smaller, and in an alloy it also counts how the atoms share the space.", "Our own script averages the atoms' charges, and gives any maximum of the density on a bond between two like atoms of a non-metal or metalloid to those atoms.", "Electrons between the atoms, as in an electride, count as an atom's unless the density has a maximum there.", "The values leave out spin–orbit coupling.", "The remaining notes are on the crystal's structure and ground state.", "A partly filled 5f shell has several states in r²SCAN, and a calculation can end in one that is up to 0.1 eV per atom above the lowest, with another gap and another ranking of the magnetic orders.", "The ground state's moments on uranium are the spins alone, without the orbital moments that spin–orbit coupling brings. The real moments on uranium, and their order, may be quite different, or they may vanish.", "r²SCAN puts the filled 5f levels of uranium too high and the empty ones too low, which can close a gap, and then makes its magnetic order unreliable.", "Without a U, r²SCAN+rVV10 can turn an insulating sulfide or selenide with moments into a metal, as r²SCAN did GaV₄S₈ in our tests, though most such metals had no gap in HSE06 either.", "r²SCAN+rVV10 can give a metal moments that are too large, or that the real one lacks, and can choose the wrong order."], "caution": "The crystal's structure or ground state is in some doubt; see the notes after the results.", "values": {"mean_charges_e": {"Cs": 0.81, "Ni": 0.4, "U": 2.02, "S": -1.08}, "mean_basin_volumes_Å3": {"Cs": 35.3, "Ni": 13.0, "U": 18.8, "S": 27.8}}, "structure": {"cell": {"a": 3.894, "b": 15.154, "c": 10.2}, "sites": [["Cs", "4c", 0, 0.2618, 0.25], ["Ni", "4c", 0, 0.5322, 0.25], ["U", "4a", 0, 0, 0], ["S", "4c", 0, 0.9524, 0.25], ["S", "8f", 0, 0.3856, 0.5642]], "relaxed_in": "r²SCAN+rVV10", "starting_structure": "a calculated one from the Open Quantum Materials Database"}, "ground_state": {"method": "r²SCAN+rVV10", "program": "our DFT code", "energy_above_hull_meV_per_atom": 0, "magnetic_order": "ferrimagnetic", "kind_of_order_is_decided_in_this_method": false}, "notes_on_the_results": {"notes": ["The remaining notes are on the crystal's structure and ground state.", "The magnetic order is undecided, since the lowest states are too close to rank with confidence."]}, "run_times": {"this_property": ["Our DFT code, r²SCAN+rVV10 single point with Bader charges (12 atoms, 320 k-points, spin-polarised): 83 s on 16 vCPUs (AMD EPYC)."]}}